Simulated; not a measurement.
{"formula": "BaCa2Ag6", "space_group": "P6/mmm", "property": "electric field gradients and quadrupole couplings", "method": {"name": "r²SCAN", "program": "dft", "known_error": "In our tests on 74 crystals, 83 quadrupole couplings of various elements lay typically 10% from the measured ones, and within 25% four times in five, though small ones can be far off."}, "notes": ["The gradients are for atoms at rest. Vzz is the tensor's principal value of largest size. A coupling is the size of eQVzz/h, for the isotope's tabulated quadrupole moment Q (Stone, IAEA, INDC(NDS)-0833, 2021)."], "caution": "Some of these results are doubtful; see the notes after them.", "structure": {"cell": {"a": 8.287, "c": 3.841}, "sites": [["Ba", "1a", 0, 0, 0], ["Ca", "2c", "1/3", "2/3", 0], ["Ag", "6k", 0.338, 0, 0.5]], "relaxed_in": "r²SCAN", "starting_structure": "a calculated one from the Alexandria database"}, "values": {"sites": {"Ba": {"Vzz_1e21_V_per_m2": 7.57, "asymmetry": 0.0, "Vzz_axis": "along c", "isotope": "137Ba", "quadrupole_coupling_size_MHz": 43.2, "highest_NQR_line_MHz": 21.6}, "Ca": {"Vzz_1e21_V_per_m2": -0.4, "asymmetry": 0.0, "isotope": "43Ca", "quadrupole_coupling_size_MHz": 0.392, "highest_NQR_line_MHz": 0.084}, "Ag": {"Vzz_1e21_V_per_m2": 7.55, "asymmetry": 0.71}}}, "ground_state": {"method": "r²SCAN", "program": "dft", "energy_above_hull_meV_per_atom": 53, "magnetic_order": "none"}, "notes_on_the_results": {"notes": ["At Ca and Ag, a coarser mesh of k-points may change the gradient by up to a quarter, or by 0.04 × 10²¹ V/m² where it is small."]}, "run_times": {"this_property": ["r²SCAN single point with electric field gradients (9 atoms, 2,100 k-points): 15 s on 16 vCPUs (AMD EPYC).", "r²SCAN single point with electric field gradients (9 atoms, 1,088 k-points): 33 s on 4 vCPUs (AMD EPYC).", "Together these used 6.2 vCPU-minutes."]}}